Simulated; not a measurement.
{"material": "amorphous SiO₂/largely crystalline HfO₂ with an oxide layer of 75% Ce and 25% Lu", "family": "dipole layers between amorphous silica and largely crystalline hafnia", "design": {"dopant": "Lu", "codopant": "Ce", "share": 75}, "added_cations_1e14_per_cm2": {"Ce": 5.44, "Lu": 1.81}, "method": "Learned potentials made this structure. NEP89 quenched the two films, and PET-MAD relaxed them, and then, with every mass set to 25 u, melted the middle of the stack at 5000 K, held it at 3200 K for 4.5 ps, cooled it to 1400 K in 9 ps and then to 100 K, and relaxed it. r²SCAN at 500 eV (PAW, Γ point, dipole correction) then relaxed it for up to 12 steps, towards 0.12 eV/Å. Atoms tagged 0 stayed where the potentials put them, and those tagged 2 moved as one body. The undoped stacks' and crystalline oxides' values were calculated beforehand in the DFT code, with the same PAW files. A threshold shift is the vacuum step of a blank, which is the same stack with a layer of HfO₂, less this stack's.", "check_against_measurements": "This method missed its check: for six elements, differences between mean shifts were 0.32 V off, where 0.25 was allowed and predicting no change gives 0.44. That supports a large change's direction, and not its size. The other quantities are unchecked. No measured shift was compared for Ce. No measured shift was compared for Lu.", "limits": "There is no silicon channel, gate metal or fixed charge, and the layer was put at the interface by hand. The potentials have no explicit long-range electrostatics. PET-MAD's energies favour large dipoles more than r²SCAN's do, so it probably exaggerates differences between layers. The slab's free faces can set its gap. The melt's height is fixed by an assumed volume for each oxide, which the added thickness mostly repeats.", "note": "This is one small glass. Its step scatters from glass to glass by 0.6 to 1.2 V, depending on the layer, so only the mean of many is a prediction. A state's shares are as the DFT code divides it among the atoms, and another division would give other shares.", "zero_of_the_shifts": "The blank only adds HfO₂ to HfO₂, which should shift nothing, yet its vacuum step lies 0.26 ± 0.05 V from that of the stack with no layer, for an unknown cause. So the zero of these shifts is unsure by about that much, and those from the blank were mostly more negative than the measured ones.", "threshold_shift_of_all_cells_V": {"mean": -0.427, "standard_error": 0.062, "cells": 127, "mean_from_the_stack_with_no_layer": -0.159}, "r2SCAN": {"vacuum_step_hafnia_less_silica_eV": 0.025, "slab_gap_eV": 1.09, "highest_filled_state_shares": {"Si": 0.0, "O": 0.93, "Hf": 0.06, "Ce": 0.01, "Lu": 0.0}, "lowest_empty_state_shares": {"Si": 0.0, "O": 0.04, "Hf": 0.0, "Ce": 0.96, "Lu": 0.0}, "threshold_shift_V": -1.553, "largest_force_left_eV_per_angstrom": 0.103, "dopants": {"Ce": {"effective_coordination_number": 5.73, "oxygen_bond_angstrom": 2.258, "share_of_its_oxygens_on_Si": 0.36, "share_of_its_oxygens_on_Hf": 0.61}, "Lu": {"effective_coordination_number": 5.2, "oxygen_bond_angstrom": 2.18, "share_of_its_oxygens_on_Si": 0.45, "share_of_its_oxygens_on_Hf": 0.45}}, "Si_O_Si_bridges": 42, "oxygens_on_one_Si": 12, "O_O_bonds": 0}, "structure_from_the_learned_potentials": {"cell_angstrom": [10.5, 10.5, 29.0], "elements": "Si O O O O O O O O O Si O Si O O Si Si Si O O O O Si O O O O O Si O O Si O O O Si Si O O O O O O O O Si O Si O O Si Si Si O Si Si Si Si O O Si O O Si O O O Si O O Si O O O Hf Hf Hf O O Hf Hf O O O O Hf O O O Hf O O Hf O O O Hf O O Hf Hf Hf O Hf O O O O Hf O Hf O O O Hf Hf O O O O Hf O Hf O Hf O O O O Hf O O O O O O O Hf O O O O Hf Hf Ce O O O O O Ce Lu Ce O Ce O O Ce O Lu Ce O O O O O O", "tags": "10111111100010110000100100100100111111000100100010111111100011001100011121121111111122221112121212122121122122222111212221212212122211211121122211111111111111111111111", "positions_angstrom": [[8.75, 5.838, 10.779], [1.604, 3.578, 8.426], [8.957, 1.734, 9.428], [1.383, 1.202, 9.41], [1.22, 2.212, 16.238], [7.912, 9.86, 9.797], [6.871, 9.064, 12.128], [8.442, 4.265, 10.469], [5.307, 9.251, 10.256], [5.848, 6.997, 8.789], [1.526, 3.075, 6.893], [8.261, 9.441, 5.162], [9.156, 2.768, 10.688], [1.726, 1.472, 6.828], [1.317, 7.994, 12.167], [0.172, 9.197, 11.828], [8.939, 3.014, 5.808], [4.393, 4.19, 6.835], [9.164, 0.213, 7.285], [5.529, 4.785, 5.777], [0.788, 10.435, 12.655], [5.599, 0.946, 5.991], [9.341, 0.075, 5.668], [6.644, 2.176, 14.628], [7.541, 5.536, 7.346], [2.897, 3.779, 6.23], [4.56, 4.251, 12.632], [0.413, 10.182, 5.406], [8.28, 0.438, 8.606], [9.151, 7.345, 18.088], [4.138, 5.215, 8.068], [7.196, 8.347, 5.794], [0.274, 3.078, 10.79], [7.798, 6.491, 11.921], [0.22, 9.437, 10.19], [10.326, 5.367, 15.08], [1.399, 10.08, 9.255], [2.18, 3.721, 14.407], [1.435, 9.415, 7.646], [3.192, 10.084, 5.757], [8.231, 4.339, 5.105], [8.639, 2.299, 12.127], [5.116, 2.912, 7.531], [6.744, 0.899, 8.32], [8.474, 6.723, 9.451], [7.1, 5.345, 5.787], [7.702, 2.66, 6.832], [7.386, 6.855, 8.29], [2.796, 9.785, 10.019], [7.171, 6.848, 5.106], [1.555, 2.764, 9.841], [4.413, 6.365, 9.111], [7.971, 0.524, 17.053], [10.303, 6.037, 11.196], [4.084, 9.184, 9.256], [7.828, 7.934, 12.738], [6.617, 10.014, 10.848], [1.708, 10.411, 6.389], [7.702, 8.119, 7.324], [9.097, 1.572, 5.016], [3.461, 4.612, 11.514], [4.223, 5.692, 10.548], [4.488, 10.1, 7.986], [6.295, 1.896, 7.129], [2.204, 5.469, 12.099], [6.642, 0.708, 18.09], [5.653, 8.899, 5.812], [4.717, 10.113, 6.377], [10.487, 3.394, 6.319], [2.838, 3.292, 10.722], [0.917, 6.388, 12.312], [3.522, 7.693, 8.908], [4.686, 5.883, 23.983], [1.145, 5.86, 20.279], [5.335, 5.896, 18.47], [6.125, 9.386, 22.457], [2.649, 4.236, 19.918], [3.913, 2.378, 16.637], [8.943, 5.928, 15.7], [7.884, 0.451, 19.943], [2.518, 7.638, 19.881], [7.228, 7.576, 14.186], [6.362, 2.415, 20.274], [6.464, 5.832, 20.152], [2.244, 5.885, 23.932], [0.874, 2.386, 22.451], [9.937, 9.385, 23.983], [5.01, 0.636, 22.165], [1.729, 9.274, 15.515], [2.602, 3.948, 16.453], [8.891, 9.298, 20.279], [10.259, 7.636, 22.169], [5.112, 9.337, 18.506], [5.011, 7.634, 22.17], [3.747, 5.93, 20.092], [10.26, 4.136, 22.167], [2.877, 0.616, 16.513], [2.244, 2.386, 23.925], [6.592, 7.816, 18.307], [8.79, 4.134, 23.56], [6.128, 2.385, 22.462], [7.88, 4.071, 19.806], [9.937, 5.885, 23.983], [8.013, 7.62, 19.834], [4.06, 7.497, 18.195], [5.01, 4.134, 22.169], [2.286, 0.633, 21.97], [1.464, 4.118, 18.256], [0.875, 5.886, 22.457], [2.244, 9.389, 23.93], [3.538, 4.133, 23.558], [7.495, 2.388, 23.939], [7.538, 4.131, 21.976], [6.581, 3.972, 18.168], [5.084, 2.446, 18.623], [10.461, 5.877, 18.512], [7.538, 0.641, 21.976], [8.908, 2.315, 19.938], [7.537, 7.635, 21.975], [4.685, 9.384, 23.981], [3.538, 0.634, 23.555], [1.144, 2.269, 20.255], [6.124, 5.884, 22.459], [6.809, 4.655, 14.104], [3.539, 7.634, 23.559], [7.495, 9.389, 23.93], [3.751, 9.265, 19.982], [2.288, 4.137, 21.971], [1.312, 9.37, 20.386], [8.789, 7.635, 23.559], [9.938, 2.384, 23.98], [10.259, 0.635, 22.165], [1.445, 7.363, 18.185], [7.758, 9.748, 16.16], [4.686, 2.383, 23.984], [3.672, 2.479, 20.061], [4.106, 0.657, 18.477], [2.525, 0.518, 19.915], [7.495, 5.886, 23.932], [1.583, 0.554, 18.124], [9.027, 5.8, 20.074], [2.287, 7.635, 21.975], [0.875, 9.385, 22.455], [8.79, 0.635, 23.56], [7.69, 3.957, 15.967], [9.254, 4.195, 18.08], [4.042, 4.282, 18.243], [6.244, 0.998, 11.34], [9.899, 3.84, 14.695], [2.749, 0.907, 14.416], [5.24, 6.098, 14.307], [7.785, 7.642, 16.381], [6.485, 2.658, 12.788], [8.488, 1.973, 16.508], [2.669, 7.59, 16.328], [9.129, 0.327, 18.216], [6.229, 6.004, 16.439], [0.968, 2.235, 14.041], [4.112, 9.492, 16.626], [2.547, 9.474, 13.603], [10.463, 2.179, 18.308], [6.333, 9.548, 20.252], [3.666, 5.575, 15.85], [0.329, 6.239, 13.8], [0.934, 5.559, 16.264], [3.772, 7.746, 14.209], [9.325, 8.572, 12.46]]}, "structure_after_r2SCAN": {"cell_angstrom": [10.5, 10.5, 29.0], "elements": "Si O O O O O O O O O Si O Si O O Si Si Si O O O O Si O O O O O Si O O Si O O O Si Si O O O O O O O O Si O Si O O Si Si Si O Si Si Si Si O O Si O O Si O O O Si O O Si O O O Hf Hf Hf O O Hf Hf O O O O Hf O O O Hf O O Hf O O O Hf O O Hf Hf Hf O Hf O O O O Hf O Hf O O O Hf Hf O O O O Hf O Hf O Hf O O O O Hf O O O O O O O Hf O O O O Hf Hf Ce O O O O O Ce Lu Ce O Ce O O Ce O Lu Ce O O O O O O", "tags": "10111111100010110000100100100100111111000100100010111111100011001100011121121111111122221112121212122121122122222111212221212212122211211121122211111111111111111111111", "positions_angstrom": [[8.983, 5.714, 10.576], [1.604, 3.578, 8.426], [9.047, 1.658, 9.385], [1.428, 1.139, 9.355], [1.784, 1.71, 15.912], [7.942, 9.768, 9.704], [7.08, 8.696, 11.957], [8.676, 4.182, 10.182], [5.332, 9.098, 10.25], [5.848, 6.997, 8.789], [1.526, 3.075, 6.893], [8.261, 9.441, 5.162], [9.245, 2.701, 10.624], [1.726, 1.472, 6.828], [1.558, 7.737, 11.948], [0.416, 8.97, 11.755], [8.939, 3.014, 5.808], [4.393, 4.19, 6.835], [9.164, 0.213, 7.285], [5.529, 4.785, 5.777], [1.134, 10.153, 12.561], [5.599, 0.946, 5.991], [9.341, 0.075, 5.668], [6.975, 1.824, 14.783], [7.541, 5.536, 7.346], [2.897, 3.779, 6.23], [4.834, 3.967, 12.412], [0.413, 10.182, 5.406], [8.28, 0.438, 8.606], [9.683, 6.794, 17.789], [4.138, 5.215, 8.068], [7.196, 8.347, 5.794], [0.382, 2.922, 10.821], [8.129, 6.226, 11.847], [0.3, 9.315, 10.151], [10.757, 4.916, 14.775], [1.445, 10.026, 9.239], [2.778, 3.245, 14.112], [1.435, 9.415, 7.646], [3.192, 10.084, 5.757], [8.231, 4.339, 5.105], [8.567, 2.246, 11.981], [5.116, 2.912, 7.531], [6.744, 0.899, 8.32], [8.534, 6.72, 9.39], [7.1, 5.345, 5.787], [7.702, 2.66, 6.832], [7.386, 6.855, 8.29], [2.847, 9.757, 10.021], [7.171, 6.848, 5.106], [1.627, 2.685, 9.8], [4.434, 6.341, 9.119], [8.58, -0.004, 16.691], [10.566, 5.901, 10.883], [4.112, 9.141, 9.242], [8.114, 7.671, 12.626], [6.711, 9.758, 10.806], [1.708, 10.411, 6.389], [7.702, 8.119, 7.324], [9.097, 1.572, 5.016], [3.667, 4.394, 11.4], [4.36, 5.599, 10.528], [4.488, 10.1, 7.986], [6.295, 1.896, 7.129], [2.377, 5.171, 11.988], [7.22, 0.175, 17.686], [5.653, 8.899, 5.812], [4.717, 10.113, 6.377], [10.487, 3.394, 6.319], [3.003, 3.105, 10.588], [1.125, 6.142, 12.08], [3.518, 7.652, 8.913], [5.215, 5.29, 23.628], [1.683, 5.279, 19.934], [5.821, 5.356, 18.16], [6.654, 8.794, 22.101], [3.174, 3.667, 19.573], [4.432, 1.862, 16.299], [9.369, 5.39, 15.443], [8.422, -0.111, 19.591], [3.04, 7.086, 19.544], [7.524, 7.251, 14.051], [6.899, 1.824, 19.91], [6.993, 5.256, 19.804], [2.773, 5.292, 23.577], [1.403, 1.793, 22.096], [10.466, 8.792, 23.628], [5.539, 0.043, 21.81], [2.23, 8.885, 15.184], [3.142, 3.437, 16.149], [9.422, 8.732, 19.953], [10.788, 7.043, 21.813], [5.625, 8.772, 18.17], [5.54, 7.042, 21.814], [4.283, 5.364, 19.75], [10.789, 3.543, 21.812], [3.435, 0.078, 16.169], [2.773, 1.793, 23.569], [7.11, 7.273, 17.985], [9.319, 3.541, 23.205], [6.656, 1.792, 22.106], [8.413, 3.499, 19.478], [10.466, 5.292, 23.628], [8.539, 7.063, 19.526], [4.557, 6.958, 17.847], [5.539, 3.541, 21.814], [2.815, 0.04, 21.614], [1.974, 3.591, 17.902], [1.404, 5.293, 22.102], [2.773, 8.796, 23.574], [4.067, 3.54, 23.202], [8.024, 1.795, 23.584], [8.067, 3.538, 21.621], [7.105, 3.406, 17.827], [5.618, 1.882, 18.268], [10.97, 5.312, 18.214], [8.067, 0.048, 21.621], [9.444, 1.753, 19.586], [8.066, 7.042, 21.62], [5.214, 8.792, 23.625], [4.067, 0.041, 23.2], [1.685, 1.695, 19.889], [6.653, 5.291, 22.104], [7.16, 4.167, 13.83], [4.068, 7.041, 23.203], [8.024, 8.796, 23.574], [4.288, 8.708, 19.645], [2.817, 3.544, 21.615], [1.851, 8.793, 20.015], [9.318, 7.042, 23.204], [10.467, 1.791, 23.625], [10.788, 0.042, 21.81], [1.945, 6.801, 17.859], [8.42, 9.233, 15.764], [5.214, 1.79, 23.628], [4.211, 1.915, 19.698], [4.656, 0.096, 18.109], [3.057, -0.045, 19.559], [8.024, 5.293, 23.576], [2.139, 0.005, 17.762], [9.563, 5.226, 19.769], [2.816, 7.042, 21.619], [1.404, 8.792, 22.1], [9.32, 0.042, 23.204], [8.181, 3.427, 15.75], [9.758, 3.651, 17.742], [4.563, 3.732, 17.895], [6.293, 0.67, 11.418], [10.436, 3.391, 14.33], [3.393, 0.453, 14.05], [5.701, 5.703, 14.085], [8.304, 7.142, 16.143], [6.518, 2.259, 12.875], [9.184, 1.414, 16.143], [3.091, 7.099, 16.012], [9.69, -0.247, 17.89], [6.705, 5.482, 16.151], [1.489, 1.782, 13.776], [4.636, 8.934, 16.259], [3.036, 9.049, 13.273], [10.994, 1.617, 17.949], [6.867, 8.988, 19.882], [4.149, 5.134, 15.574], [0.51, 5.96, 13.543], [1.431, 5.083, 15.883], [4.147, 7.269, 13.869], [9.575, 8.383, 12.422]]}, "run_times": ["melt and quench of 2 cells with the learned potential PET-MAD, 64 runs (167 atoms): 2,022 to 11,481 s each on 4 vCPUs (AMD EPYC, Intel Xeon).", "r²SCAN relaxation, 128 runs (167 atoms): 419 to 11,751 s each on 16 vCPUs (AMD EPYC, Intel Xeon).", "HSE06 single point, 4 runs (167 atoms): 603 to 1,278 s each on 16 vCPUs (AMD EPYC, Intel Xeon)."]}